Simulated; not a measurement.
{"formula": "TiTaMnRh", "space_group": "P4mm", "property": "electric field gradients and quadrupole couplings", "method": {"name": "r²SCAN", "program": "dft", "known_error": "In our tests on 74 crystals, 83 quadrupole couplings of various elements lay typically 10% from the measured ones, and within 25% four times in five, though small ones can be far off."}, "notes": ["The gradients are for atoms at rest. Vzz is the tensor's principal value of largest size. A coupling is the size of eQVzz/h, for the isotope's tabulated quadrupole moment Q (Stone, IAEA, INDC(NDS)-0833, 2021).", "Spin–orbit coupling is left out, which can move the gradients at and beside Ta. In our tests it moved some heavy elements' by next to nothing, and Bi's in Bi₂Se₃ by over half."], "caution": "Some of these results are doubtful; see the notes after them.", "structure": {"cell": {"a": 3.045, "c": 6.206}, "sites": [["Ti", "1a", 0, 0, 0], ["Ta", "1a", 0, 0, 0.468], ["Mn", "1b", 0.5, 0.5, 0.2306], ["Rh", "1b", 0.5, 0.5, 0.7427]], "relaxed_in": "r²SCAN", "starting_structure": "a calculated one from the Alexandria database"}, "values": {"sites": {"Ti": {"Vzz_1e21_V_per_m2": -0.46, "asymmetry": 0.0, "isotope": "49Ti", "quadrupole_coupling_size_MHz": 2.76, "highest_NQR_line_MHz": 0.59}, "Ta": {"Vzz_1e21_V_per_m2": 2.84, "asymmetry": 0.0, "isotope": "181Ta", "quadrupole_coupling_size_MHz": 218, "highest_NQR_line_MHz": 46.7}, "Mn": {"Vzz_1e21_V_per_m2": 1.58, "asymmetry": 0.0, "Vzz_axis": "along c", "isotope": "55Mn", "quadrupole_coupling_size_MHz": 12.6, "highest_NQR_line_MHz": 3.77}, "Rh": {"Vzz_1e21_V_per_m2": -4.17, "asymmetry": 0.0}}}, "ground_state": {"method": "r²SCAN", "program": "dft", "energy_above_hull_meV_per_atom": 73, "magnetic_order": "none"}, "notes_on_the_results": {"notes": ["By Löwdin's projections, Mn's d orbitals hold 6.01 electrons, and dxy + dx²−y² − (dxz + dyz)/2 − dz² is −0.06, with z along the axis of Vzz. These counts move charge from anions to cations, so they compare only between sites with like neighbours, and to about 0.03 electron. A positive imbalance makes Vzz more positive, but uneven p orbitals, which aren't counted, often outweigh it.", "At Ti, Ta and Rh, a coarser mesh of k-points may change the gradient by up to a quarter, or by 0.04 × 10²¹ V/m² where it is small."]}, "run_times": {"this_property": ["r²SCAN single point with electric field gradients (4 atoms, 17,496 k-points): 26 s on 16 vCPUs (AMD EPYC).", "r²SCAN single point with electric field gradients (4 atoms, 6,498 k-points): 34 s on 4 vCPUs (AMD EPYC).", "r²SCAN single point (4 atoms, 3,584 k-points): 35 s on 4 vCPUs (AMD EPYC).", "Together these used 12 vCPU-minutes."]}}